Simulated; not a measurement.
{"series": "H-MoSTe (Te–Mo–S from the bottom) on one layer, antiparallel, on a common lattice", "what_changes": "the lower layer", "about": "These values are gathered from the members' own records, and the series may have further members that aren't given here. A pair of members is compared in the methods that have both. The methods disagree on it if two put it in opposite orders, each by more than any stated margin, and it's otherwise too close to tell if one is within that margin. Signs are counted likewise. A percentage is null where the mean size is within the margin. Agreement between methods doesn't show that they're right.", "quantities": [{"quantity": "the barrier to sliding out of the lower hollow, in meV per cell"}, {"quantity": "the binding energy, in meV/Å²"}, {"quantity": "the spacing in the lower hollow, in Å", "methods_and_checks": ["Plane-wave PAW DFT in VASP, for free-standing layers with static nuclei, each in its method's own structure. Any values in HSE06 or the RPA are instead single points on the r²SCAN+rVV10 structures. Each layer's type of structure is assumed, and it may never have been made in that form. r²SCAN+rVV10's steps are 10% off measured ones in bilayers and 20% in thicker stacks, for BN and dichalcogenides. It puts MoS₂'s above those of WS₂, MoSe₂ and WSe₂, where the one study of all four puts it lowest. Barriers, binding energies and gaps weren't checked against measurements, and the one wall's width that was is 51% too large. "], "members": [{"member": "H-MoSTe (S–Mo–Te from the bottom)", "r²SCAN+rVV10": 3.628, "LDA": 3.376}, {"member": "MoSe₂", "r²SCAN+rVV10": 3.426, "LDA": 3.191}, {"member": "WSe₂", "r²SCAN+rVV10": 3.443, "LDA": 3.213}], "agreement": {"margin": 0.005, "all methods": {"on_each_member's_sign": {"agree": 3, "disagree": 0}, "on_each_pair's_order": {"agree": 3, "disagree": 0}}, "LDA against r²SCAN+rVV10": {"on_each_member's_sign": {"agree": 3, "disagree": 0}, "on_each_pair's_order": {"agree": 3, "disagree": 0}, "mean_difference": -0.239, "mean_absolute_difference_as_percent_of_the_mean_size": 6.8, "mean_absolute_difference_in_changes_between_members_as_percent_of_their_mean_size": 10.9}}}, {"quantity": "the gap in the hollow that is lower in r²SCAN+rVV10, in eV", "methods_and_checks": ["Plane-wave PAW DFT in VASP, for free-standing layers with static nuclei, each in its method's own structure. Any values in HSE06 or the RPA are instead single points on the r²SCAN+rVV10 structures. Each layer's type of structure is assumed, and it may never have been made in that form. r²SCAN+rVV10's steps are 10% off measured ones in bilayers and 20% in thicker stacks, for BN and dichalcogenides. It puts MoS₂'s above those of WS₂, MoSe₂ and WSe₂, where the one study of all four puts it lowest. Barriers, binding energies and gaps weren't checked against measurements, and the one wall's width that was is 51% too large. "], "members": [{"member": "H-MoSTe (S–Mo–Te from the bottom)", "r²SCAN+rVV10": 0.993, "LDA": 0.905, "HSE06": 1.345}, {"member": "MoSe₂", "r²SCAN+rVV10": 0.616, "LDA": 0.817, "HSE06": 0.947}, {"member": "WSe₂", "r²SCAN+rVV10": 0.895, "LDA": 0.931, "HSE06": 1.242}], "agreement": {"margin": 0.02, "all methods": {"on_each_member's_sign": {"agree": 3, "disagree": 0}, "on_each_pair's_order": {"agree": 2, "disagree": 1}}, "LDA against r²SCAN+rVV10": {"on_each_member's_sign": {"agree": 3, "disagree": 0}, "on_each_pair's_order": {"agree": 2, "disagree": 1}, "mean_difference": 0.0497, "mean_absolute_difference_as_percent_of_the_mean_size": 13.0, "mean_absolute_difference_in_changes_between_members_as_percent_of_their_mean_size": 76.7}, "HSE06 against r²SCAN+rVV10": {"on_each_member's_sign": {"agree": 3, "disagree": 0}, "on_each_pair's_order": {"agree": 3, "disagree": 0}, "mean_difference": 0.343, "mean_absolute_difference_as_percent_of_the_mean_size": 41.1, "mean_absolute_difference_in_changes_between_members_as_percent_of_their_mean_size": 5.6}}}, {"quantity": "the size of the change in the potential's step between the two hollow stackings, in mV", "methods_and_checks": ["Plane-wave PAW DFT in VASP, for free-standing layers with static nuclei, each in its method's own structure. Any values in HSE06 or the RPA are instead single points on the r²SCAN+rVV10 structures. Each layer's type of structure is assumed, and it may never have been made in that form. r²SCAN+rVV10's steps are 10% off measured ones in bilayers and 20% in thicker stacks, for BN and dichalcogenides. It puts MoS₂'s above those of WS₂, MoSe₂ and WSe₂, where the one study of all four puts it lowest. Barriers, binding energies and gaps weren't checked against measurements, and the one wall's width that was is 51% too large. "], "members": [{"member": "MoSe₂", "r²SCAN+rVV10": 20.4, "LDA": 19.2, "HSE06-D3(BJ)": 17.2}, {"member": "WSe₂", "r²SCAN+rVV10": 26.1, "LDA": 29.8, "HSE06-D3(BJ)": 22.0}], "agreement": {"margin": 1.0, "all methods": {"on_each_member's_sign": {"agree": 2, "disagree": 0}, "on_each_pair's_order": {"agree": 1, "disagree": 0}}, "LDA against r²SCAN+rVV10": {"on_each_member's_sign": {"agree": 2, "disagree": 0}, "on_each_pair's_order": {"agree": 1, "disagree": 0}, "mean_difference": 1.25, "mean_absolute_difference_as_percent_of_the_mean_size": 10.5, "mean_absolute_difference_in_changes_between_members_as_percent_of_their_mean_size": 86.0}, "HSE06-D3(BJ) against r²SCAN+rVV10": {"on_each_member's_sign": {"agree": 2, "disagree": 0}, "on_each_pair's_order": {"agree": 1, "disagree": 0}, "mean_difference": -3.65, "mean_absolute_difference_as_percent_of_the_mean_size": 15.7, "mean_absolute_difference_in_changes_between_members_as_percent_of_their_mean_size": 15.8}}}]}